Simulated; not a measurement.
{"formula": "PtCuZn3", "space_group": "C2/c", "property": "optical response and colour of a metal", "method": {"name": "r²SCAN", "program": "dft", "known_error": "In our tests on 21 metals, its reflectance near 633 nm missed the measured one by 4 percentage points in the median, but by 19 to 28 in copper, TiN and AuAl₂, and in an earlier test by 38 in VN."}, "notes": ["The spectrum is that of independent particles, without local fields or spin–orbit coupling. The free electrons' damping isn't calculated, but taken as 0.1 eV. The transitions between bands are smeared by 0.1 eV, and their lifetimes, which would smooth peaks and dips, are left out.", "A reflectance is a flat surface's at normal incidence, and the colour is that of its mirror reflection in daylight. They and ε are means over polarisations. The film is free-standing and has that mean ε, and the sunlight is AM1.5G. The sphere is far smaller than the wavelength, and a value for a range is a mean over photon energy.", "r²SCAN puts the filled d bands of Cu too high, so any transitions from them begin too low, in a true metal by some tenths of an eV.", "The lowest plasmon is taken as the first energy at which ε₁ rises through zero with an ε₂ under 2, or under 5 if that zero is sharp. The strongest peak of energy loss can lie far higher. Over 8 eV ε₁ often grazes zero, so the plasmon can be many eV wide, and another zero could have counted. Its energy hasn't been tested against measurement."], "structure": {"cell": {"a": 4.566, "b": 13.568, "c": 4.555, "beta": 107.07}, "sites": [["Pt", "4e", 0, 0.15, 0.25], ["Cu", "4e", 0, 0.3514, 0.25], ["Zn", "4e", 0, 0.5511, 0.25], ["Zn", "4e", 0, 0.7503, 0.25], ["Zn", "4e", 0, 0.9494, 0.25]], "relaxed_in": "r²SCAN", "starting_structure": "a calculated one from the Alexandria database"}, "values": {"unscreened_plasma_energy_of_free_electrons_eV": 6.92, "least_unscreened_plasma_energy_over_polarisations_eV": 6.26, "polarisation_of_plasmon_and_onset": "in the direction in which the crystal conducts best", "lowest_plasmon_eV": 15.11, "interband_onset_eV": null, "reflectance_percent": {"450 nm": 52, "550 nm": 61, "633 nm": 70, "650 nm": 72}, "permittivity_at_633_nm": {"ε1": -12, "ε2": 12}, "interband_ε2": {"0.5 eV": 91, "0.75 eV": 60, "1 eV": 27, "1.25 eV": 18, "1.5 eV": 17, "2 eV": 11, "3 eV": 10, "5 eV": 6.6}, "plasmonic_quality_−ε1/ε2_at_633_nm": 1.0, "colour_CIELAB": {"L*": 83, "a*": 4, "b*": 9, "C*": 10}, "sunlight_absorbed_by_an_opaque_piece_percent": 27, "daylight_through_a_10_nm_film_percent": 34, "width_of_hyperbolic_range_eV": 0.0, "absorption_of_a_small_sphere_in_water_um2_per_um3": {"400 to 700 nm": 22, "700 to 1350 nm": 3.0}, "mean_interband_ε2_from_800_to_2500_nm": 39}, "ground_state": {"method": "r²SCAN", "program": "dft", "energy_above_hull_meV_per_atom": 28, "magnetic_order": "none"}, "notes_on_the_results": {"notes": ["The free electrons' plasma energy is 6.92 eV (7.7 at 27° from a, 6.8 at 44° from c and 6.3 along b). The plasmon is given for light polarised in the direction in which the crystal conducts best. With the transitions between bands, the lowest plasmon lies at 15.11 eV, where that polarisation's ε₁ rises through zero and ε₂, with the free electrons' part, is 1.4.", "For light polarised in the direction in which the crystal conducts best, the ε₂ of the transitions between bands is already over 1 at 0.3 eV, the lowest energy that is looked at, so no onset is given. A clear window, in which it stays under 1 just above the plasmon, is looked for only where the plasmon lies under 5 eV.", "At 633 nm, depending on the polarisation, the reflectance runs from 65 to 75%, a contrast of 9 points by the unrounded values.", "The absorption of a small sphere of it in water has no strong, clear peak between 0.5 and 5 eV, but rises to 74 μm² per μm³ by 5 eV. The sphere's plasmon needs ε₁ near −3.5 and a small ε₂."]}, "run_times": {"this_property": ["r²SCAN single point with independent-particle optics (10 atoms, 450 k-points, 128 bands, k·p interpolation between the k-points): 2.5 min on 4 vCPUs (AMD EPYC)."]}}